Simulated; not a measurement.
{"formula": "Rb2Bi2(SeO3)3F2", "space_group": "Cm", "property": "lattice thermal conductivity", "of": {"temperature_K": 300}, "method": {"name": "the phonons' Boltzmann equation with three-phonon, four-phonon and isotope scattering, and wave-like tunnelling between branches, on forces from r²SCAN", "program": "The DFT code, phono3py 4.13 and FourPhonon 1.3, with our own scripts for the force constants", "known_error": "In our tests near 300 K, some in PBEsol, crystals that were too anharmonic for this method or had imaginary modes came out at 0.3 to 4 times the measured value."}, "notes": ["An element's sites are numbered in the order in which the structure lists them.", "Wavevectors q are in the reciprocal axes of the conventional cell.", "The vibrations are calculated without spin–orbit coupling, which can shift them with such heavy atoms.", "The remaining notes are on the crystal's structure and ground state.", "With spin–orbit coupling a gap in r²SCAN is usually too narrow, so it needn't be nearer the real one than the gap without."], "caution": "Some of these results are doubtful; see the notes after them.", "structure": {"cell": {"a": 13.189, "b": 5.971, "c": 7.719, "beta": 92.91}, "sites": [["Rb", "2a", 0, 0, 0], ["Rb", "2a", 0.4246, 0, 0.3419], ["Bi", "2a", 0.1151, 0, 0.5226], ["Bi", "2a", 0.7115, 0, 0.1821], ["Se", "2a", 0.3088, 0, 0.8973], ["Se", "2a", 0.6117, 0, 0.7498], ["Se", "2a", 0.8432, 0, 0.5623], ["O", "2a", 0.1878, 0, 0.8135], ["O", "2a", 0.5843, 0, 0.9635], ["O", "2a", 0.9415, 0, 0.4246], ["O", "4b", 0.0378, 0.2849, 0.6683], ["O", "4b", 0.2723, 0.2842, 0.4775], ["O", "4b", 0.3092, 0.2237, 0.0357], ["F", "4b", 0.0973, 0.2522, 0.2669]], "relaxed_in": "r²SCAN", "starting_structure": "a measured one from the Crystallography Open Database"}, "values": {"conductivity_W_per_m_K": null}, "ground_state": {"method": "r²SCAN", "program": "dft", "energy_above_hull_meV_per_atom": 0, "magnetic_order": "none"}, "notes_on_the_results": {"notes": ["The conductivity isn't settled, since at 300 K the calculated widths of its phonons are on average 12.5% of their frequencies, and we trust this perturbation theory only up to 8%. Without four-phonon scattering, whose calculated rates are unsure once they are so high, the mean width would be 6.8%. The fitted force constants give no imaginary phonon.", "The solution itself came to 0.72 W/(m K), as a mean over directions. That and the figures below may be far off, and count as no values. In our tests, crystals that were too anharmonic mostly came out at 0.4 to 0.9 times their measured conductivities, but CuI at 4 times. The force constants were fitted to the forces in 142 randomly displaced supercells, with Born charges found by perturbation theory with r²SCAN.", "By direction, the solution came to 0.52 W/(m K) along a, 0.95 along b and 0.70 along c.", "The heat capacity is 2.02 MJ/(m³ K). In displacements as large as classical thermal motion's, the cubic forces are 17% of the harmonic ones. The strongest bonds set that figure, which says little of a loosely held atom. Over all the modes, most of which carry little heat, the phonons' widths are on average 12.5% of their frequencies, and would be 6.8% without four-phonon scattering. Four-phonon collisions make 27% of the scattering of those that carry the heat.", "Half of the heat is carried by phonons below 27 cm⁻¹, and nine tenths below 228, in a spectrum that reaches 826 and whose widest gap runs from 514 to 659. Half is carried by free paths of over 9.8 nm, in modes that hold 0.34% of the heat capacity. Half is carried by phonons that are faster than 2.0 km/s, and half by those that live longer than 4.5 ps. These medians follow whichever modes still carry the heat, so more scattering can raise them.", "By frequency, in steps of 50 cm⁻¹ from zero, the shares of the heat are 79, 5, 2, 2, 2, 2, 1 and 2%, with 4% above 400. By branch, counted from the lowest at each wavevector, the first 6 carry 27, 31, 22, 0, 1 and 1%, and the other 48 together 19%.", "These are the 8 modes with the largest shares of the heat on this mesh of 378 wavevectors, each with its number of equivalent wavevectors, its frequency, speed and lifetime, and their joint share: branch 1 at q = (0, 0, 1/7), ×2, 10 cm⁻¹, 2.2 km/s, 36 ps, 5.6%; branch 2 at q = (1/3, 0, 0), ×2, 15 cm⁻¹, 2.3 km/s, 17 ps, 4.6%; branch 2 at q = (0, 1/9, 0), ×2, 15 cm⁻¹, 2.4 km/s, 22 ps, 4.0%; branch 1 at q = (0, 1/9, 1/7), ×4, 16 cm⁻¹, 1.9 km/s, 15 ps, 3.5%; branch 3 at q = (0, 1/9, 0), ×2, 24 cm⁻¹, 3.7 km/s, 7.3 ps, 3.3%; branch 3 at q = (0, 0, 1/7), ×2, 22 cm⁻¹, 3.5 km/s, 7.5 ps, 3.0%; branch 2 at q = (0, 1/9, 1/7), ×4, 19 cm⁻¹, 2.0 km/s, 12 ps, 2.9%; branch 3 at q = (1/3, 0, 0), ×2, 27 cm⁻¹, 3.0 km/s, 6.3 ps, 2.8%. The modes nearest Γ also stand for the longer waves that the mesh misses, so their shares, and those of the lowest frequencies, depend on the mesh. The four-phonon rates are sampled at random, so the lifetime and share of a mode that is scattered mostly that way can be far off.", "It would be 23% higher without four-phonon scattering, the same with one isotope of each element, and the same by relaxation times, which treat every collision as resisting the flow. Tunnelling between modes gives 53% of it, or 0.38 W/(m K), which is left out of the shares of the heat above. Our own correction for the longest sound waves, which phono3py's mesh samples poorly, gives 9% of the conductivity. In grains of 100 nm, whose walls scatter every phonon, it is 0.67 W/(m K), or 93% as much. That includes 0.38 W/(m K) of tunnelling, which was calculated again with the walls' scattering added to the modes' widths. Of the heat in those grains, tunnelling aside, half is carried below 31 cm⁻¹ and nine tenths below 254, and the lowest three branches carry 76%. With tunnelling, the conductivity within such a grain is 0.47 W/(m K) along a, 0.89 along b and 0.64 along c. Tunnelling isn't calculated again for the mean values without four-phonon scattering and with one isotope of each element, but is held at 0.38 W/(m K).", "By the fitted force constants, the lowest optical mode at Γ is 52 cm⁻¹, with 56% of its kinetic energy on O (33% on O5 and 13% on O1), 17% on Bi (17% on Bi2) and 13% on Se; and the lowest mode of the waves that double the cell, at the zone-boundary point q = (1, 0, 0), is 27 cm⁻¹, moving the atoms mostly along b, with 40% of its kinetic energy on Bi (25% on Bi1 and 16% on Bi2), 20% on Rb (12% on Rb1), 17% on O (10% on O5) and 15% on Se. Under 40 cm⁻¹ the fit can be off by tens of cm⁻¹, and can hide a weak instability. A mode can be low because its atoms are heavy, so these shares needn't show which atom is held most loosely.", "At 300 K its phonons are strongly damped. Heat then also shifts their frequencies, which is left out, and can change the value by a third or more.", "A separate calculation of its harmonic spectrum, by frozen waves, found no imaginary mode at its own wavevectors.", "The remaining notes are on the crystal's structure and ground state.", "Without spin–orbit coupling, a wide gap in r²SCAN of an oxide of Bi is typically within about 10% of the measured edge of absorption."]}, "run_times": {"this_property": ["Drawing of randomly displaced supercells: 2 s on 4 vCPUs (AMD EPYC).", "r²SCAN single point, 126 runs: from 7 s (72 atoms, 4 k-points) to 29 s (90 atoms, 2×2×2 k-mesh) on 16 vCPUs (AMD EPYC), summing to 26 min.", "r²SCAN single point, 20 runs: from 16 s to 22 s (both of those: 54 atoms, 4 k-points) on 4 vCPUs (AMD EPYC), summing to 6.3 min.", "r²SCAN DFPT permittivity and Born charges with their ground state (18 atoms, 36 k-points, further k-points of its own for the field's response): 30 s on 16 vCPUs (AMD EPYC).", "phono3py and FourPhonon, phonon Boltzmann transport with three-phonon scattering and randomly sampled four-phonon processes, after a fit of force constants to given forces (18 atoms, 378 three-phonon q-points): 8.0 min on 16 vCPUs (AMD EPYC).", "Together these used 9.5 vCPU-hours."]}}